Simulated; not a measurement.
{"formula": "Ta4SnGeC2", "space_group": "P-6m2", "property": "relaxed structure and formation energy", "method": {"name": "r²SCAN", "program": "our DFT code", "known_error": "On alloys and other crystals with few anions or none in our tests, it missed measured formation enthalpies by 0.05 eV per atom and volumes by 1.5% on average. Its competing phases and elements may have used any of our builds. Put on one zero, their energies agreed within 0.13 meV per atom in nine of ten, but about one magnetic run in fifty ended in another state."}, "notes": ["A learned potential took the relaxation's first steps, and DFT finished it. No distortion of lower symmetry was looked for, except any that an order of spins or orbitals brings, so the crystal may be unstable against one.", "The values with spin–orbit coupling rest on a further run, with no atom moved. All the others leave it out.", "The hull is built from a list of measured and predicted phases of these elements, in the same method. Most of those were relaxed by a learned potential and then loosely by DFT, which in a few left the potential's cell as it was.", "In our tests the cohesive energies of 22 transition metals missed by 0.4 eV per atom on average, and a compound carries its elements' errors in proportion.", "The states at the Fermi level are averaged over about 0.1 eV.", "A label such as Ta1 counts that element's sites, in the structure's order.", "Our list of phases has no other structure of this formula, so none was compared.", "r²SCAN puts grey tin, the reference for Sn, about 0.1 eV per atom too far below white tin, the metal (against the real difference in Mehl et al., arXiv:2010.07168). So a metal's formation energy can be about 0.1 eV too high for each Sn atom, as our fit to measured intermetallics also finds, with a wide scatter. That changes its energy above the hull only where elemental Sn is a competing phase."], "structure": {"cell": {"a": 3.262, "c": 12.949}, "sites": [["Ta", "2g", 0, 0, 0.3512], ["Ta", "2h", "1/3", "2/3", 0.1758], ["Sn", "1a", 0, 0, 0], ["Ge", "1d", "1/3", "2/3", 0.5], ["C", "2i", "2/3", "1/3", 0.2624]], "relaxed_in": "r²SCAN", "before_relaxation": {"source": "a calculated one from the Open Quantum Materials Database", "space_group": "P-6m2", "cell": {"a": 3.243, "c": 13.261}, "sites": [["Ta", "2g", 0, 0, 0.3499], ["Ta", "2h", "1/3", "2/3", 0.1745], ["Sn", "1a", 0, 0, 0], ["Ge", "1d", "1/3", "2/3", 0.5], ["C", "2i", "2/3", "1/3", 0.2612]]}}, "values": {"formation_energy_eV_per_atom": -0.454, "energy_above_hull_meV_per_atom": 82, "cohesive_energy_eV_per_atom": 7.23, "band_gap_eV": 0.0, "states_at_fermi_level_per_eV_per_atom": 0.34, "unenhanced_sommerfeld_coefficient_mJ_per_K2_per_mol_of_atoms": 0.81, "density_g_per_cm3": 13.07, "volume_Å3_per_atom": 14.92, "magnetic_order": "none", "formation_energy_with_spin_orbit_eV_per_atom": -0.456, "band_gap_with_spin_orbit_eV": 0.0, "states_at_fermi_level_with_spin_orbit_per_eV_per_atom": 0.28, "dimensions_of_bonding": 3, "is_polar": false, "nearest_neighbours_Å": {"Ta–C": 2.19, "Ta–Ge": 2.69, "Ta–Sn": 2.95}, "neighbours": {"Ta1": "3 C at 2.21 Å, 3 Ge at 2.69 Å and 9 Ta (3 at 2.95 and 6 at 3.26 Å)", "Ta2": "3 C at 2.19 Å, 9 Ta (3 at 2.95 and 6 at 3.26 Å) and 3 Sn at 2.95 Å", "Sn": "6 Ta at 2.95 Å and 6 Sn at 3.26 Å [anticuboctahedron]", "Ge": "6 Ta at 2.69 Å [trigonal prism]", "C": "6 Ta (3 at 2.19 and 3 at 2.21 Å) [CTa₆ octahedron, angles 84 to 96°]"}, "shortest_distances_of_other_pairs_Å": {"Ge–Ge": 3.26}, "lowest_mixture_of_other_formulas": [{"formula": "Ta6C5", "space_group": "P3_112", "share_of_atoms": 0.412, "formation_energy_eV_per_atom": -0.718, "structure_is_by_analogy": true}, {"formula": "Ta3GeC", "space_group": "Cmcm", "share_of_atoms": 0.25, "formation_energy_eV_per_atom": -0.569, "structure_is_by_analogy": true}, {"formula": "Ta10Ge6C", "space_group": "P-31m", "share_of_atoms": 0.212, "formation_energy_eV_per_atom": -0.458, "structure_is_by_analogy": true}, {"formula": "Sn", "share_of_atoms": 0.125}], "energy_above_that_mixture_meV_per_atom": 82}, "repeats": [{"of": "relaxation and ground state", "report": ["VASP relaxed Ta₄SnGeC₂ again in r²SCAN, from our DFT code's structure but with its own starting spins, with VASP's own PAW files and energies of the elements. Our DFT code's values are in brackets.", "It has space group P-6m2, with a = 3.264 Å (3.262 Å), c = 12.941 Å (12.949 Å), and no atom shifted by more than 0.003 Å within the cell.", "Formation energy: −0.447 eV per atom (−0.454).", "Volume: 14.92 Å³ per atom (14.92).", "Gap: 0.00 eV (0.00)."], "run_times": {"this_calculation": ["The learned potential PET-OMat, finite-difference Hessian to precondition DFT's relaxation (8 atoms): 11 s on 4 vCPUs (AMD EPYC)."]}}], "notes_on_the_results": {"notes": ["Through its 3 C, each Ta shares edges with 3 Ta, and corners with 9 Ta (Ta–C–Ta 95 to 179°). That count leaves out Sn and Ge.", "The formation energy is relative to bcc Ta, grey Sn, diamond Ge and graphite.", "No lower state came from starting with parallel or opposed spins."]}, "run_times": {"relaxation_and_ground_state": ["The learned potential PET-MAD, first guess at the structure, which DFT may not use (8 atoms): 15 s on 4 vCPUs (AMD EPYC).", "Our DFT code, r²SCAN single point, 10 runs: from 8 s (8 atoms, 363 k-points, light settings) to 32 s (16 atoms, 242 k-points, spin-polarised, light settings) on 4 vCPUs (AMD EPYC), summing to 2.4 min.", "Our DFT code, r²SCAN single point, 2 runs (16 atoms, 288 k-points, spin-polarised, light settings): 23 to 24 s each on 16 vCPUs (AMD EPYC).", "Our DFT code, r²SCAN relaxation (8 atoms, 432 k-points, 7 steps): 24 s on 4 vCPUs (AMD EPYC).", "Our DFT code, r²SCAN single point with band energies (8 atoms, 432 k-points, bands at 150 k-points): 25 s on 4 vCPUs (AMD EPYC).", "Our DFT code, r²SCAN single point with density of states (8 atoms, 243 k-points, 1,944-point k-mesh for the density of states): 20 s on 4 vCPUs (AMD EPYC).", "Our DFT code, r²SCAN+SOC single point with density of states (8 atoms, 243 k-points, 1,944-point k-mesh for the density of states): 20 s on 16 vCPUs (AMD EPYC).", "Together these used 33 vCPU-minutes."]}}